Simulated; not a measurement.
{"formula": "MgHg4Se5", "space_group": "I-4m2", "property": "point defect", "of": {"defect": "Se vacancy", "site": ["Se", "2c", 0, 0.5, 0.25]}, "method": {"name": "r²SCAN+rVV10 supercell at one k-point, searched from several starting structures in PBEsol, corrected for its size, and set against HSE06's band edges", "program": "VASP 6.6.1, with our DFT code for the band edges and the permittivity, and pydefect 0.10.1 for the correction", "known_error": "Seven anion vacancies' levels were 0.6 eV from measured ones on average; formation energies were 0.5 eV off for Schottky and Frenkel pairs, nearly all in halides, and a like calculation of neutral oxygen vacancies was 0.8 eV off; those tests had no host whose gap r²SCAN closes."}, "caution": "Some of these results are doubtful; see the notes after them.", "structure": {"cell": {"a": 4.322, "c": 30.379}, "sites": [["Mg", "2a", 0, 0, 0], ["Hg", "4e", 0, 0, 0.199], ["Hg", "4e", 0, 0, 0.403], ["Se", "2c", 0, 0.5, 0.25], ["Se", "4f", 0, 0.5, 0.0457], ["Se", "4f", 0, 0.5, 0.6481]], "relaxed_in": "r²SCAN+rVV10", "starting_structure": "a calculated one, made by putting other elements into a structure from the Materials Project or the Crystallography Open Database and relaxing it with the learned potential PET-OMat"}, "values": {"host_band_gap_eV": 0.42, "stable_charges": [2, 1, 0], "transition_levels": [{"charges": "+2/+1", "above_valence_band_eV": 0.41, "below_conduction_band_eV": 0.01, "kind": "shallow donor"}, {"charges": "+1/0", "above_valence_band_eV": 0.41, "below_conduction_band_eV": 0.0, "kind": "shallow donor"}], "formation_energy_with_fermi_level_at_valence_band_top_eV": {"+2": -0.18, "+1": 0.23, "0": 0.65}, "formation_energy_with_fermi_level_in_mid_gap_eV": 0.24, "growth_for_these_energies": {"favours_the_defect": "most", "chemical_potentials_from_elements_at_0_K_eV": {"Se": -0.51}, "in_equilibrium_with": ["the phases into which the crystal would decompose, in its place", "elemental Hg", "solid MgSe from the Materials Project"]}, "opposite_growth": {"chemical_potentials_from_elements_at_0_K_eV": {"Se": -0.07}, "in_equilibrium_with": ["the phases into which the crystal would decompose, in its place", "solid HgSe from the Materials Project", "solid MgSe₂ from the Materials Project"], "adds_to_formation_energy_eV": 0.44}}, "ground_state": {"method": "r²SCAN+rVV10", "program": "our DFT code", "energy_above_hull_meV_per_atom": 31, "magnetic_order": "none"}, "notes_on_the_results": {"notes": ["Charges from +2 to −2 were calculated, in a supercell of 50 atoms whose images lie 9.7 Å apart. There, at one mean-value k-point, away from Γ, VASP relaxed 17 defect structures with PBEsol, and then, with r²SCAN+rVV10, the best at each charge that the defect held. A relaxation stops, often at its first step in the second functional, once it is predicted to gain under 4 meV more in the first or 8 meV in the second, and that gain is counted. One that runs out of steps may have up to 50 meV left. The size correction (after Kumagai and Oba) uses a static permittivity taken as 18 to 23 by axis. In our DFT code's perturbation theory with r²SCAN a polar vibration is too near zero in frequency to fix the permittivity, and that vibration is taken as real and very soft. That functional gives this crystal next to no gap, so the permittivity is a rough one, from a coarse k-mesh that avoids the points of high symmetry. Of three sites it is on the one that is lowest at a charge of +2, by 0.08 and 0.75 eV in PBEsol. Its other charges were started only there, and on another site its levels may differ.", "Aligned by the mean electrostatic potential, HSE06's valence-band top lies 0.24 eV below r²SCAN+rVV10's, and its conduction-band bottom 0.18 eV above r²SCAN+rVV10's, whose gap is 0.00 eV with the supercell's settings. Since its bands meet or nearly do, r²SCAN+rVV10's edges needn't be the same states as HSE06's, so whatever rests on them is rough. Spin–orbit coupling is left out, and may narrow that gap by up to a few tenths of an eV. Unless it is said below, a deep level stays put while those edges move, so its depth changes by that edge's shift.", "The level (+2/+1) is shallow: no deeper state of its electron was found by a search that began in PBEsol, and a hydrogen-like model with a calculated band mass of 0.064 free-electron masses binds it by under 0.01 eV. The level (+1/0) is shallow: no deeper state of its electron was found by a search that began in PBEsol, and a hydrogen-like model with a calculated band mass of 0.064 free-electron masses binds it by under 0.01 eV.", "At a charge of +2, its 4 nearest Hg (at first 2.66 Å away) move about 0.65 Å outwards.", "At a charge of 0 it or the atoms near it can rearrange, but the best such structure that was found misses being stable by 0.24 eV where it comes nearest: one Hg atom nearby moves 1.0 Å towards the site, and then has 1 Hg at 2.69 Å and 3 Se at 2.76 to 2.94 Å, while 3 other Hg atoms move 0.5 to 1.0 Å.", "These energies put the crystal 31 meV per atom above its competing phases of other formulas, so it is taken as level with them, which narrows the chemical potentials' range or fixes them.", "With the Fermi level at the valence-band top, the formation energy is 2.11 eV at a charge of −1 and 2.94 eV at −2. By these runs those charges are never stable, and in a larger cell the defect may not keep them.", "With the Fermi level less than 0.09 eV above the valence-band top its energy is below zero, so it would form until it had pushed the Fermi level back.", "With so narrow a gap in r²SCAN the bands are far from parabolic, so the band mass is rough, and so is a shallow level's depth. Only the nearest neighbours are listed, so longer bonds may be left out.", "The remaining notes are on the crystal's structure and ground state.", "The ground state's bands, in r²SCAN+rVV10, touch or overlap only slightly, and that functional can close a real gap."]}, "run_times": {"this_property": ["Our DFT code, r²SCAN single point, 2 runs (10 atoms): 13 s (49 k-points) and 38 s (324 k-points) on 4 vCPUs (AMD EPYC).", "Our DFT code, r²SCAN single point with band energies, 2 runs (10 atoms, 243 k-points): 18 s (bands at 91 k-points) and 26 s (bands at 292 k-points) on 16 vCPUs (AMD EPYC).", "Our DFT code, r²SCAN single point with band energies, 2 runs (10 atoms): 19 s (81 k-points, bands at 4 k-points) and 25 s (243 k-points, bands at 3 k-points) on 4 vCPUs (AMD EPYC).", "Our DFT code, HSE06 single point (10 atoms, 49 k-points): 40 s on 16 vCPUs (AMD EPYC).", "Our DFT code, HSE06 single point with band energies (10 atoms, 49 k-points, bands at 3 k-points): 1.8 min on 16 vCPUs (AMD EPYC).", "Our DFT code, r²SCAN DFPT permittivity and Born charges with their ground state (10 atoms, 25 k-points): 8.5 min on 4 vCPUs (AMD EPYC).", "Our DFT code, r²SCAN DFPT Γ-point phonons with their ground state (10 atoms, 25 k-points): 44 min on 4 vCPUs (AMD EPYC).", "pydefect, finite-size charge corrections, 17 runs: 2 to 3 s each on 4 vCPUs, summing to 40 s.", "Its runs, timed or not, include those on the perfect crystal, and any on an element, but not those behind its hull of competing phases."]}}